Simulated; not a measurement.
{"formula": "Tl2BaBe2F8", "space_group": "R-3m", "property": "band gap", "method": {"name": "HSE06, without phonons or spin–orbit coupling, but for the values that name the coupling", "program": "dft", "known_error": "In our tests on ten halides of Tl or Pb, HSE06 without spin–orbit coupling missed the measured gap by 0.3 eV on average, either way."}, "notes": ["HSE06's band edges were sought on its k-mesh, at points where the ground state's bands lie at or near their edges, and where its own levels pointed to a narrower gap. So a place that symmetry doesn't fix is usually taken from those bands, and is only rough.", "The change that spin–orbit coupling makes to the gap is from HSE06 made self-consistent with it.", "In our tests on five halides of Tl or Pb, HSE06's gap with the coupling was 0.4 to 1.0 eV narrower than the measured one.", "Coordinates of k are in the reciprocal axes of the conventional cell."], "caution": "The crystal's structure or ground state is in some doubt; see the notes after the results.", "structure": {"cell": {"a": 5.505, "c": 21.916}, "sites": [["Tl", "6c", 0, 0, 0.2036], ["Ba", "3a", 0, 0, 0], ["Be", "6c", 0, 0, 0.4019], ["F", "6c", 0, 0, 0.3309], ["F", "18h", 0.1531, 0.8469, 0.5747]], "relaxed_in": "r²SCAN+rVV10", "starting_structure": "a calculated one, made by putting other elements into a structure from the Materials Project or the Crystallography Open Database and relaxing it with the learned potential PET-OMat"}, "values": {"band_gap_eV": 6.1, "gap_type": "indirect", "valence_top_at": "near k = (0.13, 0.33, 0.87)", "conduction_bottom_at": "near k = (0.33, 0.33, 0)", "least_direct_gap_eV": 6.22, "least_direct_gap_at": "near k = (0.29, 0.33, 0.93)", "band_gap_with_spin_orbit_eV": 5.8, "least_direct_gap_with_spin_orbit_eV": 5.92}, "ground_state": {"method": "r²SCAN+rVV10", "program": "dft", "energy_above_hull_meV_per_atom": 6, "band_gap_eV": 5.43, "band_gap_with_spin_orbit_eV": 5.1, "magnetic_order": "none"}, "notes_on_the_results": {"notes": ["At their nearest, the two edges' k-points lie 0.28 Å⁻¹ apart.", "The remaining notes are on the crystal's structure and ground state.", "The crystal's strongest bonds, judged by their lengths, formed layers before its relaxation, and now form a three-dimensional network."]}, "run_times": {"this_property": ["HSE06 single point with band energies, 2 runs (13 atoms): 8 s (25 k-points, bands at 5 k-points) and 27 s (36 k-points, bands at 6 k-points) on 16 vCPUs.", "HSE06+SOC single point with band energies (13 atoms, 25 k-points, bands at 5 k-points): 78 s on 16 vCPUs (AMD EPYC).", "Together these used 30 vCPU-minutes."]}}